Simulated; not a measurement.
{"formula": "LiLaMg11", "space_group": "C2/m", "property": "relaxed structure and formation energy", "method": {"name": "r²SCAN", "program": "dft", "known_error": "On alloys and other crystals with few anions or none in our tests, it missed measured formation enthalpies by 0.05 eV per atom and volumes by 1.5% on average. Its competing phases and elements may have used any of our builds. Put on one zero, their energies agreed within 0.13 meV per atom in nine of ten, but about one magnetic run in fifty ended in another state."}, "notes": ["A learned potential took the relaxation's first steps, and DFT finished it. No distortion of lower symmetry was looked for, except any that an order of spins or orbitals brings, so the crystal may be unstable against one.", "The hull is built from a list of measured and predicted phases of these elements, in the same method. Most of those were relaxed by a learned potential and then loosely by DFT, which in a few left the potential's cell as it was.", "The states at the Fermi level are averaged over about 0.1 eV.", "A label such as Mg1 counts that element's sites, in the structure's order.", "The formation energy is relative to bcc Li, double hcp La and hcp Mg.", "Our list of phases has no other structure of this formula, so none was compared."], "values": {"formation_energy_eV_per_atom": -0.072, "energy_above_hull_meV_per_atom": 9, "cohesive_energy_eV_per_atom": 1.94, "band_gap_eV": 0.0, "states_at_fermi_level_per_eV_per_atom": 0.38, "unenhanced_sommerfeld_coefficient_mJ_per_K2_per_mol_of_atoms": 0.9, "density_g_per_cm3": 2.22, "volume_Å3_per_atom": 23.81, "magnetic_order": "none", "dimensions_of_bonding": 3, "is_polar": false, "nearest_neighbours_Å": {"Li–Mg": 2.89, "Mg–Mg": 2.89, "La–Mg": 3.64}, "neighbours": {"Li": "10 Mg (2 at 2.89, 4 at 2.93 and 4 at 3.14 Å) and 2 La at 3.95 Å [icosahedron]", "La": "18 Mg at 3.64 to 3.93 Å and 2 Li at 3.95 Å", "Mg1": "2 Li at 2.89 Å, 8 Mg (4 at 2.99 and 4 at 3.13 Å) and 2 La at 3.92 Å [icosahedron]", "Mg2": "10 Mg at 2.89 to 3.18 Å and 2 La at 3.93 Å [icosahedron]", "Mg3": "1 Li at 2.93 Å, 9 Mg at 2.99 to 3.34 Å and 2 La at 3.64 and 3.67 Å [distorted icosahedron]", "Mg4": "12 Mg at 3.04 to 3.62 Å, 1 Li at 3.14 Å and 1 La at 3.65 Å"}, "lowest_mixture_of_other_formulas": [{"formula": "La2Mg17", "space_group": "P6_3/mmc", "share_of_atoms": 0.626, "formation_energy_eV_per_atom": -0.093, "structure_is_from": "the Materials Project"}, {"formula": "LiMg2", "space_group": "I4/mmm", "share_of_atoms": 0.231, "formation_energy_eV_per_atom": -0.056, "structure_is_from": "the Materials Project"}, {"formula": "LaMg12", "space_group": "I4/mmm", "share_of_atoms": 0.143, "formation_energy_eV_per_atom": -0.069, "structure_is_from": "the Materials Project"}], "energy_above_that_mixture_meV_per_atom": 9}, "structure": {"cell": {"a": 5.787, "b": 14.614, "c": 7.838, "beta": 110.96}, "sites": [["Li", "2a", 0, 0, 0], ["La", "2d", 0, 0.5, 0.5], ["Mg", "2b", 0, 0.5, 0], ["Mg", "4f", 0.25, 0.25, 0.5], ["Mg", "8j", 0.1026, 0.1062, 0.7181], ["Mg", "8j", 0.1765, 0.3244, 0.8544]], "relaxed_in": "r²SCAN", "before_relaxation": {"source": "a calculated one from the Alexandria database", "space_group": "C2/m", "cell": {"a": 5.821, "b": 14.614, "c": 7.831, "beta": 110.9}, "sites": [["Li", "2a", 0, 0, 0], ["La", "2d", 0, 0.5, 0.5], ["Mg", "2b", 0, 0.5, 0], ["Mg", "4f", 0.25, 0.25, 0.5], ["Mg", "8j", 0.1016, 0.106, 0.7178], ["Mg", "8j", 0.1778, 0.3246, 0.8542]]}}, "notes_on_the_results": {"notes": ["The relaxed crystal is itself among the listed phases, one from Alexandria.", "No moments survive from a start with parallel spins."]}, "run_times": {"relaxation_and_ground_state": ["The learned potential PET-MAD, first guess at the structure, which DFT may not use (13 atoms): 9 s on 4 vCPUs (Intel Xeon).", "r²SCAN single point, 2 runs (13 atoms): 14 s (108 k-points, light settings) and 23 s (36 k-points, spin-polarised) on 4 vCPUs (Intel Xeon).", "r²SCAN single point, 2 runs (13 atoms): 12 s (108 k-points, spin-polarised, light settings) and 17 s (375 k-points) on 16 vCPUs (Intel Xeon).", "r²SCAN relaxation (13 atoms, 160 k-points, 5 steps): 14 s on 16 vCPUs (Intel Xeon).", "r²SCAN single point with band energies (13 atoms, 192 k-points, bands at 243 k-points): 23 s on 16 vCPUs (Intel Xeon).", "Together these used 21 vCPU-minutes."]}}